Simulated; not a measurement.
{"formula": "C7H7CaNO6", "space_group": "C2/c", "property": "second-order optical susceptibility", "method": {"name": "the symmetry of the structure as r²SCAN+rVV10 relaxed it, within 0.03 Å", "program": "dft", "known_error": "It is exact for that structure, but the relaxation can lose a weak distortion, and can't find one that the starting structure's symmetry forbids."}, "notes": ["The remaining notes are on the crystal's structure and ground state.", "The gap in r²SCAN+rVV10 is typically 20 to 30% too narrow, by our tests."], "structure": {"cell": {"a": 10.224, "b": 12.604, "c": 7.235, "beta": 107.01}, "sites": [["Ca", "4e", 0, 0.1556, 0.25], ["C", "4e", 0, 0.5749, 0.25], ["C", "8f", 0.1075, 0.4084, 0.2322], ["C", "8f", 0.1146, 0.4813, 0.7382], ["C", "8f", 0.2446, 0.4286, 0.7324], ["O", "8f", 0.0657, 0.1745, 0.5824], ["O", "8f", 0.1553, 0.0128, 0.2698], ["O", "8f", 0.248, 0.1713, 0.2683], ["N", "4e", 0, 0.3537, 0.25], ["H", "4e", 0, 0.661, 0.25], ["H", "8f", 0.0951, 0.1115, 0.6629], ["H", "8f", 0.1281, 0.2321, 0.6432], ["H", "8f", 0.1913, 0.3622, 0.2118]], "relaxed_in": "r²SCAN+rVV10", "starting_structure": "a measured one from the Crystallography Open Database"}, "values": {"powder_d_pm_per_V": 0.0, "largest_d_with_pump_and_harmonic_polarised_alike_pm_per_V": 0.0}, "ground_state": {"method": "r²SCAN+rVV10", "program": "dft", "energy_above_hull_meV_per_atom": 149, "magnetic_order": "none"}, "notes_on_the_results": {"notes": ["It is zero, since the crystal has an inversion centre.", "The remaining notes are on the crystal's structure and ground state.", "Its volume ends 5% smaller than in the measured structure from which it began. The calculation leaves out thermal and zero-point expansion.", "The crystal's relaxation began in space group Cc with 44 atoms in the primitive cell, and ended within 0.03 Å of the higher symmetry of space group C2/c."]}}